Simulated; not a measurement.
{"subject": "Diffusion of one Ag adatom on Pt(111) under 3% of biaxial compression", "series": ["Adatoms on Pt(111) under 3% of biaxial compression, in which the adatom changes", "Ag adatoms on Pt(111), under strain, in which the biaxial strain changes"], "substrate": "The cell has Pt₆₄ and one adatom, in 10.77 × 10.77 Å at 60°, and is 22.3 Å high. It was cut from the fcc crystal (a = 3.926 Å in r²SCAN+rVV10), with close-packed rows along x, and its lowest 32 atoms are held. The clean slab was relaxed in each semilocal method, also from one random shake, which found nothing lower by over 0.02 eV. No other reconstruction was tried, whatever the real face does.", "method": {"r²SCAN+rVV10": "Plane-wave PAW in the DFT code, with a cutoff of 570 eV (the middle of a smooth one), 3 × 3 k-points centred on Γ, Gaussian smearing of 0.15 eV extrapolated to zero, and a dipole correction. Sites and saddles were run without spin, unless a test of each found a lower magnetic state. Each site and saddle is converged to 0.03 eV/Å on DFT's own forces, and each saddle's DFT curvature along its path is negative or nearly zero, unless a doubt says otherwise. Forces had an SCF tolerance of 1e-6 eV an atom, which is looser than the default. Each energy had the default, and the program's search for lower electronic states.", "PBEsol": "Converged in the same way at its own lattice constant (-0.2%), with a cutoff of 420 eV. Its points began at r²SCAN+rVV10's, and it had no search of its own for other sites or paths.", "RPBE": "Converged in the same way at its own lattice constant (+1.7%), with a cutoff of 420 eV. Its points began at r²SCAN+rVV10's, and it had no search of its own for other sites or paths.", "search": "The learned potential PET-MAD-S v1.6.0, corrected to this case's 14 r²SCAN+rVV10 points, proposed the structures. From 6 unlike places it found 2 sites and traced 1 path between sites, and 4 exchanges with one surface atom, of which DFT followed the lowest if it came within about 0.6 eV of the hops. Every energy here is DFT's, but which sites a saddle joins, and the stability of each point in other directions, rest on that corrected potential. An exchange that DFT didn't follow can still end far below the adatom's lowest site.", "left_out": "The energies have no zero-point or thermal part, and no spin–orbit coupling. The cell is neutral, and the surface has no defects but those named."}, "known_errors": ["No measurement on a strained, capped, alloyed or partly covered metal was compared. Against 87 measured barriers on flat faces, mostly of metals, r²SCAN+rVV10's median error is 26% (0.08 eV), more often too high than too low, which misses our mark of 20%. Between cases that share an adatom or a substrate and differ by over 0.1 eV, it has the right order in 169 of 186 pairs, with a mean error of 47% of the mean difference. The measurements have errors too, and those of different laboratories sometimes differ severalfold. On the 67 that all three have, the median errors are 25% in r²SCAN+rVV10, 26% in PBEsol and 19% in RPBE.", "Against 26 measured adsorption energies of metal atoms, nearly all on metals, r²SCAN+rVV10's median error is 26% (0.53 eV; always guessing the measured median gives 15%), and it binds too strongly in 21. That misses our mark of 10%.", "A harder search from other starts, begun on another potential, was made for 24 random cases of this sort. It changed none of 31 barriers by over 0.03 eV, and 2 more had a value in only one of the searches. Rearranged structures are only met by chance, and it met one over 0.1 eV below the usual search's lowest in 1 of those cases. In one its lowest site was 1.6 eV (20%) higher.", "In 15 random cases on flat metals, two more layers with a finer k-mesh and more vacuum changed barriers by a mean of 0.01 eV (2% of their mean size) and at most 0.03 eV, and adsorption energies by a mean of 0.04 eV (1% or less of their mean size) and at most 0.14 eV. In 1 case the larger cell gave no barrier. In one more the two cells' lowest sites were unlike structures, 2.8 eV apart.", "In 11 random cases on flat metals, a wider cell changed barriers by a mean of 0.01 eV (3% of their mean size) and at most 0.07 eV, and adsorption energies by a mean of 0.04 eV (1% of their mean size) and at most 0.11 eV. In one more the two cells' lowest sites were unlike structures, 1.1 eV apart."], "meanings": "An adsorption energy is from the clean slab and the free atom, and is negative where the atom binds. A barrier for hopping is the highest saddle on the lowest route that was found from the adatom's lowest site to a copy of it, less that site's energy. A structure counts as rearranged, and not as a site, if an atom of the slab has left its place, or if the adatom lies over 2 Å below where it would touch the slab from above (by covalent radii).", "doubts": ["Some of these results are doubtful; see the notes after them."], "energies_eV": {"barrier for hopping, in the easiest direction": {"r²SCAN+rVV10": 0.095, "PBEsol": 0.102, "RPBE": 0.079}, "adsorption energy": {"r²SCAN+rVV10": -2.949, "PBEsol": -2.785, "RPBE": -2.008}}, "agreement_between_methods": ["The barrier for hopping spans 0.023 eV among these 3 methods, or 25% of their mean size.", "The adsorption energy spans 0.941 eV among these 3 methods, or 36% of their mean size.", "They agree on the sign of each energy that more than one of them gives."], "rates_per_second": {"about": "At 25, 100, 250 and 400 °C, for crossing one copy of that saddle from the site that its barrier counts from, by transition-state theory with no tunnelling or recrossing. Every method takes r²SCAN+rVV10's prefactors, which treat the adatom alone, on a held slab, as a quantum harmonic oscillator. The prefactors haven't been checked against measurements, and an error of 0.1 eV in a barrier changes a rate 49-fold at 25 °C and 5.6-fold at 400 °C.", "hopping, in the easiest direction": {"prefactor": "1.4e12, 1.4e12, 1.4e12, 1.4e12 (from vibrations of 1.8, 1.8 and 4.4 THz at the site, and 2.3 and 4.4 THz across the saddle)", "note": "The barrier is under 3 kT from 100 °C in r²SCAN+rVV10 and RPBE, and from 250 °C in PBEsol. The motion is then no longer by separate hops, and the rate is only a scale.", "r²SCAN+rVV10": "3.5e10, 7.4e10, 1.7e11, 2.7e11", "PBEsol": "2.7e10, 5.9e10, 1.5e11, 2.4e11", "RPBE": "6.5e10, 1.2e11, 2.5e11, 3.6e11", "fastest_over_slowest": "2.4, 2, 1.7, 1.5"}}, "routes_in_r²SCAN+rVV10": {"barrier for hopping, in the easiest direction": "Routes of this height span the whole plane. On the corrected potential one of them has 2 moves, of 1.6 and 1.5 Å, and advances by (-2.7, 0.0) Å."}, "sites_and_saddles_in_r²SCAN+rVV10": {"lowest site": {"place": "an fcc hollow (above no atom of the second layer)", "nearest_neighbours_A": "3 Pt at 2.71", "height_over_the_clean_slab's_outermost_atom_A": 2.19, "most_displaced_atom_of_the_slab": "Pt, by 0.04 Å", "adatom's_Bader_charge_e": 0.36, "adatom's_Hirshfeld_moment_muB": 0.0, "change_in_the_work_function_eV": -0.84, "atoms_around_the_adatom_A": "Ag 0.00 0.00 0.00; Pt 1.37 -0.79 -2.19; Pt 0.00 1.59 -2.19; Pt -1.38 -0.79 -2.19; Pt 2.70 1.56 -2.19; Pt 0.00 -3.11 -2.19; Pt -2.70 1.56 -2.19"}, "saddle of the hop": {"energy_over_the_lowest_site_eV": 0.095, "place": "a bridge", "nearest_neighbours_A": "2 Pt at 2.65, 1 Pt at 3.12", "height_over_the_clean_slab's_outermost_atom_A": 2.2, "most_displaced_atom_of_the_slab": "Pt, by 0.08 Å", "adatom's_Bader_charge_e": 0.37, "adatom's_Hirshfeld_moment_muB": 0.0, "change_in_the_work_function_eV": -0.83, "adatom's_rough_share_of_the_motion_along_the_path": 0.96, "atoms_around_the_adatom_A": "Ag 0.00 0.00 0.00; Pt -0.73 1.18 -2.25; Pt 0.66 -1.23 -2.25; Pt 1.98 1.14 -2.13; Pt -2.05 -1.18 -2.14; Pt 0.64 3.49 -2.20; Pt 3.34 -1.19 -2.20; Pt -0.71 -3.53 -2.21; Pt -3.41 1.15 -2.21"}, "other site 1": {"energy_over_the_lowest_site_eV": 0.026, "place": "an hcp hollow (above an atom of the second layer)", "nearest_neighbours_A": "3 Pt at 2.71", "height_over_the_clean_slab's_outermost_atom_A": 2.21, "most_displaced_atom_of_the_slab": "Pt, by 0.03 Å", "adatom's_Bader_charge_e": 0.36, "adatom's_Hirshfeld_moment_muB": 0.0, "change_in_the_work_function_eV": -0.83, "atoms_around_the_adatom_A": "Ag 0.00 0.00 0.00; Pt 1.37 0.79 -2.21; Pt -1.37 0.79 -2.21; Pt 0.00 -1.58 -2.21; Pt 0.00 3.12 -2.21; Pt 2.70 -1.56 -2.21; Pt -2.70 -1.56 -2.21"}}, "clean_surface": {"work_function_eV": {"r²SCAN+rVV10": 5.86, "PBEsol": 5.83, "RPBE": 5.59}, "top_layer's_d_band_centre_from_the_Fermi_level_eV": {"r²SCAN+rVV10": {"Pt": -2.46}}}, "free_atom": {"moment_muB": {"r²SCAN+rVV10": 1.0, "PBEsol": 1.0, "RPBE": 1.0}}, "notes_on_the_results": {"doubts": ["For the lowest site, saddle of the hop, other site 1 and clean slab, the program warned in r²SCAN+rVV10 that it couldn't rule out a lower magnetic state."]}, "run_times": ["r²SCAN+rVV10 relaxation of a bulk metal in the DFT code (1 atoms): 10 s on 8 vCPUs (AMD EPYC).", "r²SCAN+rVV10 relaxation of a clean slab (64 atoms): 1,157 s on 16 vCPUs (AMD EPYC).", "search for sites and paths on the learned potential PET-MAD-S v1.6.0 (65 atoms): 1,231 s on 8 vCPUs (AMD EPYC).", "r²SCAN+rVV10 single points that steer the search in the DFT code, 3 runs (65 atoms): 12 to 23 s each on one H100.", "search for sites and paths on the learned potential PET-MAD-S v1.6.0, corrected to the DFT points so far, 3 runs (65 atoms): 65 to 470 s each on 8 vCPUs (AMD EPYC, Intel Xeon).", "r²SCAN+rVV10 points that settle a minimum, and its search for lower states, in the DFT code, 2 runs (65 atoms): 73 to 75 s each on one H100.", "r²SCAN+rVV10 points that settle a saddle, and its search for lower states, in the DFT code (65 atoms): 93 s on one H100.", "r²SCAN+rVV10 single point of a clean slab, with the search for lower states, in the DFT code (64 atoms): 2,560 s on 16 vCPUs (Intel Xeon).", "r²SCAN+rVV10 states of a free atom in the DFT code (1 atoms): 38 s on 8 vCPUs (AMD EPYC).", "r²SCAN+rVV10 single points for the adatom's vibrations in the DFT code, 2 runs (65 atoms): 29 to 37 s each on one H100.", "PBEsol relaxation of a bulk metal in the DFT code (1 atoms): 7 s on 8 vCPUs (AMD EPYC).", "PBEsol relaxation of a clean slab, 2 runs (64 atoms): 22 to 291 s each on 16 vCPUs (AMD EPYC, Intel Xeon 6975P-C).", "PBEsol single point of a clean slab, with the search for lower states, in the DFT code (64 atoms): 291 s on 16 vCPUs (AMD EPYC 9755).", "PBEsol states of a free atom in the DFT code (1 atoms): 9 s on 8 vCPUs (AMD EPYC).", "PBEsol points that settle a minimum, and its search for lower states, in the DFT code, 2 runs (65 atoms): 27 to 34 s each on one H100.", "PBEsol points that settle a saddle, and its search for lower states, in the DFT code (65 atoms): 28 s on one H100.", "RPBE relaxation of a bulk metal in the DFT code (1 atoms): 8 s on 8 vCPUs (AMD EPYC).", "RPBE relaxation of a clean slab, 2 runs (64 atoms): 16 to 419 s each on 16 vCPUs (AMD EPYC, Intel Xeon 6975P-C).", "RPBE single point of a clean slab, with the search for lower states, in the DFT code (64 atoms): 223 s on 16 vCPUs (AMD EPYC).", "RPBE states of a free atom in the DFT code (1 atoms): 10 s on 8 vCPUs (AMD EPYC).", "RPBE points that settle a minimum, and its search for lower states, in the DFT code, 2 runs (65 atoms): 34 to 39 s each on one H100.", "RPBE points that settle a saddle, and its search for lower states, in the DFT code (65 atoms): 36 s on one H100."]}